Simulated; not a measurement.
{"formula": "Rb2NiF6", "space_group": "Fm-3m", "property": "barrier to an ion's migration", "of": {"ion": "Rb", "charge": 1, "mechanism": "vacancy", "path": "the easiest"}, "method": {"name": "HSE06 in a supercell, on paths from nudged elastic bands in the learned potential PET-MAD", "program": "The DFT code, with UPET 0.3.1 and ASE 3.30 for the paths", "known_error": "In our tests on 21 barriers of charged defects in insulators, nearly all of them vacancies, HSE06 missed the measured one by 0.16 eV on average and was too low in 17, where r²SCAN missed by 0.13 eV."}, "notes": ["The barrier is the least energy, above the lowest form of one isolated vacancy, at which the hops that were found join into an endless path. The energy to make the vacancy, its binding to other defects, and zero-point motion are left out.", "The potential's own figures come from structures that the learned potential PET-MAD relaxed and DFT didn't. The potential was trained on r²SCAN, and has no notion of charge.", "HSE06 samples the supercell's whole zone with one special k-point.", "Within one search, any second potential only recalculates the energies, with no atom moved, and its figures aren't given here.", "The search follows a limited number of forms and hops, and can miss a lower path.", "Fixed settings of the search for hops, unless a run says otherwise: BFGS relaxes the defect's forms to 0.015 eV/Å or for 150 steps, whichever comes first. Each hop is first relaxed halfway along, in up to 5 of the roomiest ways past the atoms in between. Only hops that may bear on a barrier, and a few more, get a band, by one of those ways. Another way gets one only if its middle lies below that band's top, so a lower way can be missed. A band starts with 5 to 9 images between its ends, and has springs of 1 eV/Å² and the improved tangent. FIRE moves it to 0.3 eV/Å or for 25 steps, and then, with its top image climbing and looser limits for the others, to 0.04 eV/Å or for 80 steps. A band that passes a resting place is split there. A top image that hasn't settled is then moved on its own, by BFGS. A hop is given up if its ends relax to other places, if over 0.12 eV/Å is left on its top image, or if an atom jumps over 2.2 Å between images. In a larger cell BFGS relaxes each form and saddle to 0.01 eV/Å or for 110 steps, with a saddle kept from moving along its unstable mode, or along its band if none is found. It counts as lost there if its fastest atom's distance to one of its 4 nearest neighbours changes by over 0.3 Å. Any band still running 120 minutes into the search is stopped, and so is any relaxation at 180 minutes.", "Fixed settings of the denser bands in PET-MAD: up to 12 hops that still have no saddle, and may decide the easiest path or the barrier that was asked for, get such bands from two starts, and keep the lower. Those have 7 to 35 images between their ends, whatever number the run has set, and springs of 5 eV/Å². FIRE moves them whole for up to 250 steps, and only then do their top images climb, by BFGS. They are given up 220 minutes into the search, and in this potential the search's other two limits on time are 180 minutes longer than usual.", "Fixed settings of DFT's correction of a hop: it takes up to 10 quasi-Newton steps, which start from the potential's force constants and move no atom over 0.2 Å. They end once the next is predicted to change the energy by under 0.02 eV, or 0.06 after the last that is allowed, and that change is added. A saddle whose first forces reach 0.15 eV/Å (rms) is also tested by a step off it, if any step is left. HSE06 takes its own such steps after the semilocal functional's, from that one's geometry and force constants wherever it has settled the cell.", "The remaining notes are on the crystal's structure and ground state.", "In a compound of low-spin Fe, Co or Ni without moments, the gap in r²SCAN+U can be too wide as well as too narrow."], "caution": "Some of these results are doubtful; see the notes after them.", "structure": {"cell": {"a": 8.408}, "sites": [["Rb", "8c", 0.25, 0.25, 0.25], ["Ni", "4a", 0, 0, 0], ["F", "24e", 0.2117, 0, 0]], "relaxed_in": "r²SCAN+U (U = 2.4 eV on Ni)", "starting_structure": "a measured one from the Crystallography Open Database"}, "values": {"barrier_eV": 1.01, "path_crosses_the_crystal": "in all three directions", "hops_calculated_in_DFT": [{"between": "two Rb sites", "length_Å": 4.2, "direction": "along ⟨100⟩", "saddle_above_the_lowest_form_eV": 1.01}], "neighbours_of_the_moving_ion": {"at_the_limiting_saddle": "4 F at 2.54 Å and 2 Ni at 3.35 Å", "nearest_other_atom_there": "F at 3.72 Å", "nearest_F_there_had_they_not_moved": "2.13 Å", "nearest_F_when_it_is_on_its_lattice_site": "12 at 2.99 Å"}, "by_the_learned_potential_alone": {"barrier_without_size_correction_eV": null, "energies_along_the_limiting_hop_without_size_correction_eV": [0.0, 0.11, 0.39, 0.81, 1.08, 0.85, 0.42, 0.12, 0.0], "limiting_hop_bows_by_Å": 0.0}}, "ground_state": {"method": "r²SCAN+U", "program": "dft", "energy_above_hull_meV_per_atom": 0, "magnetic_order": "none"}, "notes_on_the_results": {"notes": ["The supercell has 72 atoms and repeats every 11.9 Å, with the crystal's lattice held. The vacancy is made by removing Rb⁺, against a uniform background charge, so no polaron goes with it. The lattice is r²SCAN+U's, and HSE06's own could give another barrier. The potential has no notion of charge, so its own energies may be those of another charge.", "The barrier isn't corrected for the strain between the defect and its periodic copies, which is often worth 0.1 eV. The potential's correction, from a cell of 288 atoms (16.8 Å), wasn't applied, since its energies shift there against each other by up to 0.25 eV, which is more than strain would explain, so the cell's size may matter more than usual. With the larger cell's energies, the potential's own barrier would go from 1.08 to 0.82 eV. No elastic band was run there, and its forms and saddles were only relaxed again, so one of them may have turned into another.", "For comparison, r²SCAN+U by the DFT code puts the limiting saddle 1.07 eV above the same form of the vacancy, in the same supercell, where HSE06 has 1.01. r²SCAN+U's forces were already small for the vacancy and the saddle, which it left as the potential had relaxed them.", "On the vacancy as the potential had relaxed it, HSE06 found forces of 0.15 eV/Å (rms), and took 1 step, which moved atoms by up to 0.01 Å. On the saddle as the potential had relaxed it, HSE06 found forces of 0.16 eV/Å (rms), and took 1 step, which moved atoms by up to 0.02 Å.", "Of 2 candidate hops, the potential has a finished band for each. With no correction for the cell's size, it has the limiting hop's top at 1.08 eV. The lowest hop that this calculation left to the potential is one of 5.95 Å along ⟨110⟩, with its top at 1.88 eV.", "The potential's own barrier has no value, since the top of a hop that may decide the barrier changes from 1.08 to 0.82 eV between supercells of 72 and 288 atoms. Taken as they stand, its energies give 1.08 eV in this supercell."]}, "run_times": {"this_property": ["HSE06 single point, 6 runs: from 7 s (9 atoms, 3×3×3 k-mesh) to 81 s (71 atoms, 1 k-point, charged cell) on 16 vCPUs (Intel Xeon), summing to 5.6 min.", "r²SCAN+U single point, 3 runs: from 2 s (9 atoms, 3×3×3 k-mesh) to 14 s (71 atoms, 1 k-point, charged cell) on 4 vCPUs (AMD EPYC), summing to 29 s.", "The learned potential PET-MAD, relaxations and nudged elastic bands for a vacancy's hops, then single points of the smaller cell in PET-OMat (71 atoms, at least 2 paths, minima and saddles relaxed again with 287 atoms): 7.8 min on 16 vCPUs (AMD EPYC).", "The learned potential PET-MAD, finite-difference Hessian to precondition DFT's steps, 2 runs (71 atoms): 77 to 80 s each on 4 vCPUs (AMD EPYC).", "Together these used 3.8 vCPU-hours."]}}